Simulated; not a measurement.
{"material": "amorphous SiO₂/largely crystalline HfO₂ with an oxide layer of 50% Ra and 50% Th", "family": "dipole layers between amorphous silica and largely crystalline hafnia", "design": {"dopant": "Ra", "codopant": "Th", "share": 50}, "added_cations_1e14_per_cm2": {"Ra": 3.63, "Th": 3.63}, "method": "Learned potentials made this structure. NEP89 quenched the two films, and PET-MAD relaxed them, and then, with every mass set to 25 u, melted the middle of the stack at 5000 K, held it at 3200 K for 4.5 ps, cooled it to 1400 K in 9 ps and then to 100 K, and relaxed it. r²SCAN at 500 eV (PAW, Γ point, dipole correction) then relaxed it for up to 12 steps, towards 0.12 eV/Å. Atoms tagged 0 stayed where the potentials put them, and those tagged 2 moved as one body. The undoped stacks' and crystalline oxides' values were calculated beforehand in the DFT code, with the same PAW files. A threshold shift is the vacuum step of a blank, which is the same stack with a layer of HfO₂, less this stack's.", "check_against_measurements": "This method missed its check: for six elements, differences between mean shifts were 0.32 V off, where 0.25 was allowed and predicting no change gives 0.44. That supports a large change's direction, and not its size. The other quantities are unchecked. No measured shift was compared for Ra. No measured shift was compared for Th.", "limits": "There is no silicon channel, gate metal or fixed charge, and the layer was put at the interface by hand. The potentials have no explicit long-range electrostatics. PET-MAD's energies favour large dipoles more than r²SCAN's do, so it probably exaggerates differences between layers. The slab's free faces can set its gap. The melt's height is fixed by an assumed volume for each oxide, which the added thickness mostly repeats.", "note": "This is one small glass. Its step scatters from glass to glass by 0.6 to 1.2 V, depending on the layer, so only the mean of many is a prediction. A state's shares are as the DFT code divides it among the atoms, and another division would give other shares.", "zero_of_the_shifts": "The blank only adds HfO₂ to HfO₂, which should shift nothing, yet its vacuum step lies 0.26 ± 0.05 V from that of the stack with no layer, for an unknown cause. So the zero of these shifts is unsure by about that much, and those from the blank were mostly more negative than the measured ones.", "threshold_shift_of_all_cells_V": {"mean": -0.759, "standard_error": 0.076, "cells": 128, "mean_from_the_stack_with_no_layer": -0.494}, "r2SCAN": {"vacuum_step_hafnia_less_silica_eV": 0.437, "slab_gap_eV": 3.241, "highest_filled_state_shares": {"O": 0.96, "Si": 0.0, "Hf": 0.04, "Th": 0.0, "Ra": 0.0}, "lowest_empty_state_shares": {"O": 0.53, "Si": 0.03, "Hf": 0.01, "Th": 0.15, "Ra": 0.27}, "threshold_shift_V": -1.788, "largest_force_left_eV_per_angstrom": 0.067, "dopants": {"Ra": {"effective_coordination_number": 5.2, "oxygen_bond_angstrom": 2.743, "share_of_its_oxygens_on_Si": 0.43, "share_of_its_oxygens_on_Hf": 0.65}, "Th": {"effective_coordination_number": 5.33, "oxygen_bond_angstrom": 2.317, "share_of_its_oxygens_on_Si": 0.45, "share_of_its_oxygens_on_Hf": 0.55}}, "Si_O_Si_bridges": 43, "oxygens_on_one_Si": 10, "O_O_bonds": 0}, "structure_from_the_learned_potentials": {"cell_angstrom": [10.5, 10.5, 30.0], "elements": "O O O O Si O O Si O Si O Si O O O O O Si Si O O Si Si Si O Si O O O Si O O O Si Si O O O Si O Si O O Si O Si O O Si O O O O O Si O O O O O O Si O Si Si O O O Si O O Si O O Hf O O O O O Hf O Hf Hf O O O Hf Hf O Hf Hf O O Hf Hf O O O O O O O O O Hf O O Hf Hf O O O O O O O Hf O O O Hf Hf Hf O Hf Hf O O O Hf O O O Hf O O O Hf O Hf O Hf O O O Th O O Ra Th Th Ra Ra O O O O Th O Ra O O O", "tags": "11101010110011101010101001111111010100000111000000000001100111001111000111221212221211212222211111112212122121221211212111211122221221122111212211111111111111111111", "positions_angstrom": [[4.642, 1.745, 12.131], [5.078, 6.548, 10.093], [10.308, 3.957, 9.573], [5.884, 2.443, 5.591], [0.388, 2.666, 13.139], [0.564, 1.267, 5.506], [10.227, 5.503, 11.594], [8.22, 1.629, 8.391], [8.829, 6.022, 9.387], [4.199, 5.156, 10.455], [4.979, 0.571, 7.356], [3.121, 4.092, 7.774], [6.695, 9.247, 12.069], [0.445, 8.819, 9.901], [1.894, 2.894, 12.67], [8.508, 2.124, 5.351], [1.729, 9.762, 11.969], [9.2, 8.319, 5.968], [1.442, 7.868, 9.053], [8.0, 7.351, 5.362], [5.652, 1.129, 9.82], [5.835, 0.018, 8.609], [7.987, 8.572, 11.362], [1.862, 1.843, 8.868], [3.276, 1.653, 5.722], [4.429, 7.715, 9.158], [8.526, 1.992, 9.927], [3.26, 4.931, 9.145], [9.598, 6.119, 14.199], [10.226, 5.506, 9.981], [9.771, 2.8, 11.938], [0.931, 6.35, 9.318], [7.012, 6.582, 7.639], [9.735, 6.579, 12.727], [3.934, 6.487, 6.261], [2.93, 8.041, 9.777], [9.583, 1.3, 7.588], [5.411, 6.386, 5.566], [4.66, 1.943, 6.541], [0.157, 7.94, 5.319], [6.974, 6.236, 6.038], [0.404, 7.757, 12.429], [3.159, 1.91, 9.865], [9.972, 2.604, 10.352], [1.915, 0.639, 7.776], [9.534, 1.0, 5.984], [1.792, 3.168, 7.906], [2.84, 7.321, 5.401], [8.152, 7.243, 8.599], [7.395, 0.229, 8.203], [2.162, 9.77, 5.516], [4.149, 7.168, 7.702], [7.429, 4.682, 5.72], [3.195, 5.057, 6.486], [1.643, 8.293, 5.898], [6.588, 9.594, 14.677], [3.387, 5.584, 11.772], [9.048, 9.944, 5.717], [7.467, 2.858, 7.633], [2.39, 7.726, 14.725], [5.054, 3.756, 10.55], [5.782, 8.921, 13.463], [4.41, 3.12, 7.63], [1.981, 0.748, 6.131], [4.622, 2.163, 10.574], [0.648, 1.593, 9.92], [5.311, 9.069, 9.071], [4.319, 9.598, 13.11], [7.337, 3.072, 6.025], [9.196, 7.953, 7.571], [1.437, 8.235, 7.495], [0.329, 9.122, 11.493], [7.405, 0.779, 20.657], [0.422, 8.738, 20.983], [2.251, 0.609, 24.253], [0.498, 7.008, 24.677], [0.496, 2.434, 17.095], [2.254, 9.856, 22.669], [7.536, 7.839, 17.215], [5.752, 9.863, 22.666], [9.25, 0.61, 24.251], [5.751, 7.336, 22.866], [9.248, 10.164, 20.575], [5.751, 0.613, 24.25], [7.447, 5.931, 20.762], [9.205, 0.924, 18.822], [5.751, 2.086, 22.86], [0.12, 1.263, 15.604], [7.502, 8.45, 23.149], [7.502, 4.568, 24.622], [5.751, 5.862, 24.254], [0.502, 3.195, 23.151], [4.002, 4.567, 24.626], [9.159, 6.244, 18.98], [7.493, 7.448, 19.337], [0.493, 2.121, 19.131], [3.73, 5.894, 20.132], [0.686, 5.887, 20.426], [2.235, 8.459, 19.155], [2.083, 3.444, 18.947], [0.501, 4.565, 24.622], [9.252, 7.331, 22.856], [0.51, 0.751, 20.732], [7.504, 7.01, 24.676], [0.786, 7.249, 17.379], [7.502, 3.2, 23.148], [2.251, 7.328, 22.863], [7.55, 8.712, 21.023], [4.0, 8.448, 23.153], [9.234, 4.816, 20.539], [7.501, 9.818, 24.624], [0.5, 9.815, 24.62], [7.515, 3.445, 20.998], [2.251, 2.078, 22.862], [4.047, 0.635, 20.197], [4.048, 8.699, 21.015], [3.999, 7.008, 24.681], [5.709, 4.768, 20.436], [9.252, 2.082, 22.862], [9.259, 9.637, 11.622], [4.064, 3.531, 21.054], [2.291, 4.532, 20.581], [4.0, 3.199, 23.151], [4.196, 7.627, 19.201], [5.813, 6.306, 18.878], [2.232, 10.099, 20.441], [2.251, 5.859, 24.255], [5.75, 4.614, 22.668], [4.0, 1.758, 24.677], [4.002, 9.817, 24.626], [7.574, 2.252, 19.247], [7.5, 1.76, 24.675], [9.249, 9.859, 22.666], [6.64, 0.999, 17.923], [5.707, 10.132, 20.641], [9.252, 4.608, 22.665], [0.501, 1.757, 24.68], [9.225, 3.492, 18.98], [0.301, 7.493, 19.307], [3.952, 7.876, 17.22], [9.251, 5.861, 24.249], [0.436, 3.407, 20.989], [0.502, 8.445, 23.148], [2.253, 4.607, 22.67], [10.394, 3.262, 14.525], [6.006, 3.544, 18.874], [2.801, 0.887, 13.205], [8.341, 7.218, 12.143], [5.311, 7.374, 13.566], [4.008, 1.974, 17.873], [8.062, 10.019, 16.966], [3.033, 7.572, 12.76], [7.496, 1.322, 13.148], [5.819, 6.46, 16.068], [0.36, 1.039, 13.501], [9.187, 8.839, 19.017], [5.844, 8.9, 19.081], [10.372, 9.906, 16.367], [2.0, 8.972, 16.676], [8.597, 1.207, 15.511], [10.15, 5.038, 16.441], [7.744, 8.294, 9.782], [1.845, 0.5, 18.596], [2.282, 0.574, 15.395]]}, "structure_after_r2SCAN": {"cell_angstrom": [10.5, 10.5, 30.0], "elements": "O O O O Si O O Si O Si O Si O O O O O Si Si O O Si Si Si O Si O O O Si O O O Si Si O O O Si O Si O O Si O Si O O Si O O O O O Si O O O O O O Si O Si Si O O O Si O O Si O O Hf O O O O O Hf O Hf Hf O O O Hf Hf O Hf Hf O O Hf Hf O O O O O O O O O Hf O O Hf Hf O O O O O O O Hf O O O Hf Hf Hf O Hf Hf O O O Hf O O O Hf O O O Hf O Hf O Hf O O O Th O O Ra Th Th Ra Ra O O O O Th O Ra O O O", "tags": "11101010110011101010101001111111010100000111000000000001100111001111000111221212221211212222211111112212122121221211212111211122221221122111212211111111111111111111", "positions_angstrom": [[4.64, 1.772, 12.13], [5.078, 6.542, 10.078], [10.283, 3.947, 9.534], [5.884, 2.443, 5.591], [0.355, 2.659, 13.146], [0.564, 1.267, 5.506], [10.245, 5.509, 11.566], [8.22, 1.629, 8.391], [8.835, 6.025, 9.372], [4.211, 5.144, 10.441], [4.979, 0.571, 7.356], [3.121, 4.092, 7.774], [6.666, 9.229, 12.027], [0.405, 8.757, 9.898], [1.873, 2.914, 12.712], [8.508, 2.124, 5.351], [1.706, 9.739, 11.914], [9.2, 8.319, 5.968], [1.427, 7.842, 9.05], [8.0, 7.351, 5.362], [5.65, 1.126, 9.813], [5.835, 0.018, 8.609], [7.963, 8.554, 11.34], [1.862, 1.843, 8.868], [3.276, 1.653, 5.722], [4.42, 7.711, 9.163], [8.53, 1.982, 9.922], [3.263, 4.936, 9.132], [9.557, 6.067, 14.169], [10.228, 5.492, 9.961], [9.759, 2.829, 11.924], [0.935, 6.314, 9.262], [7.012, 6.582, 7.639], [9.705, 6.555, 12.713], [3.934, 6.487, 6.261], [2.914, 8.027, 9.762], [9.583, 1.3, 7.588], [5.411, 6.386, 5.566], [4.66, 1.943, 6.541], [0.157, 7.94, 5.319], [6.974, 6.236, 6.038], [0.36, 7.754, 12.439], [3.161, 1.903, 9.861], [9.97, 2.608, 10.351], [1.915, 0.639, 7.776], [9.534, 1.0, 5.984], [1.792, 3.168, 7.906], [2.84, 7.321, 5.401], [8.152, 7.243, 8.599], [7.395, 0.229, 8.203], [2.162, 9.77, 5.516], [4.149, 7.168, 7.702], [7.429, 4.682, 5.72], [3.195, 5.057, 6.486], [1.643, 8.293, 5.898], [6.528, 9.496, 14.652], [3.396, 5.53, 11.755], [9.048, 9.944, 5.717], [7.467, 2.858, 7.633], [2.395, 7.728, 14.705], [5.072, 3.749, 10.489], [5.739, 8.886, 13.408], [4.41, 3.12, 7.63], [1.981, 0.748, 6.131], [4.629, 2.162, 10.573], [0.648, 1.597, 9.916], [5.29, 9.071, 9.054], [4.282, 9.578, 13.06], [7.337, 3.072, 6.025], [9.196, 7.953, 7.571], [1.437, 8.235, 7.495], [0.298, 9.099, 11.489], [7.362, 0.709, 20.637], [0.393, 8.675, 20.976], [2.218, 0.551, 24.233], [0.465, 6.95, 24.658], [0.393, 2.373, 17.071], [2.221, 9.798, 22.649], [7.547, 7.75, 17.206], [5.719, 9.805, 22.646], [9.217, 0.552, 24.231], [5.718, 7.278, 22.846], [9.221, 10.099, 20.562], [5.718, 0.555, 24.23], [7.406, 5.854, 20.738], [9.176, 0.856, 18.824], [5.718, 2.028, 22.84], [0.107, 1.204, 15.578], [7.469, 8.392, 23.129], [7.469, 4.509, 24.603], [5.718, 5.804, 24.234], [0.47, 3.137, 23.131], [3.969, 4.509, 24.606], [9.148, 6.177, 18.997], [7.465, 7.367, 19.32], [0.462, 2.061, 19.101], [3.678, 5.825, 20.088], [0.67, 5.821, 20.424], [2.208, 8.421, 19.142], [2.03, 3.396, 18.905], [0.468, 4.507, 24.603], [9.219, 7.273, 22.837], [0.48, 0.691, 20.721], [7.471, 6.952, 24.656], [0.789, 7.161, 17.389], [7.469, 3.142, 23.129], [2.218, 7.27, 22.843], [7.52, 8.641, 21.008], [3.967, 8.39, 23.133], [9.203, 4.739, 20.52], [7.468, 9.76, 24.604], [0.467, 9.757, 24.6], [7.491, 3.371, 20.98], [2.218, 2.02, 22.842], [4.02, 0.56, 20.202], [4.033, 8.621, 20.996], [3.966, 6.95, 24.661], [5.665, 4.699, 20.4], [9.219, 2.023, 22.842], [9.228, 9.626, 11.595], [4.029, 3.468, 21.026], [2.258, 4.457, 20.553], [3.968, 3.141, 23.131], [4.174, 7.564, 19.19], [5.775, 6.242, 18.853], [2.206, 10.055, 20.426], [2.218, 5.801, 24.235], [5.718, 4.556, 22.648], [3.967, 1.7, 24.657], [3.969, 9.759, 24.606], [7.542, 2.185, 19.23], [7.467, 1.702, 24.655], [9.216, 9.801, 22.646], [6.624, 0.945, 17.882], [5.681, 10.057, 20.624], [9.219, 4.55, 22.645], [0.468, 1.699, 24.661], [9.183, 3.44, 18.945], [0.285, 7.423, 19.312], [3.921, 7.838, 17.216], [9.218, 5.803, 24.229], [0.398, 3.337, 20.966], [0.469, 8.387, 23.128], [2.22, 4.549, 22.65], [10.322, 3.198, 14.531], [5.981, 3.481, 18.854], [2.762, 0.862, 13.166], [8.329, 7.189, 12.081], [5.264, 7.337, 13.459], [3.976, 1.911, 17.884], [8.06, 9.929, 16.976], [3.006, 7.523, 12.764], [7.607, 1.236, 13.125], [5.763, 6.488, 16.036], [0.318, 1.016, 13.424], [9.169, 8.768, 19.013], [5.834, 8.83, 19.061], [10.386, 9.852, 16.372], [1.966, 8.892, 16.689], [8.591, 1.049, 15.456], [10.035, 4.982, 16.534], [7.719, 8.301, 9.752], [1.82, 0.46, 18.589], [2.259, 0.579, 15.328]]}, "run_times": ["melt and quench of 2 cells with the learned potential PET-MAD, 64 runs (164 atoms): 2,146 to 8,077 s each on 4 vCPUs (AMD EPYC, Intel Xeon).", "r²SCAN relaxation, 128 runs (164 atoms): 296 to 2,464 s each on 16 vCPUs (AMD EPYC, Intel Xeon).", "HSE06 single point, 4 runs (164 atoms): 992 to 1,272 s each on 16 vCPUs (Intel Xeon)."]}